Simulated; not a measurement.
{"formula": "Sc5Ru4Pb", "space_group": "P4/mmm", "property": "Bader charges", "method": {"name": "r²SCAN, with Bader's analysis of the density", "program": "our DFT code", "known_error": "In our tests on over 100 crystals, our DFT code's and VASP's mean charges of an element differed by 0.01 e in the median, and by about 0.3 e at most, in perchlorates, where our DFT code's match a calculation with all the electrons."}, "notes": ["Sites are numbered by element in the order of the structure's list, and are given only where an element's atoms differ by 0.05 e or more.", "A Bader charge is not an oxidation state: in a salt it's usually smaller, and in an alloy it also counts how the atoms share the space.", "Our own script averages the atoms' charges, and gives any maximum of the density on a bond between two like atoms of a non-metal or metalloid to those atoms.", "Electrons between the atoms, as in an electride, count as an atom's unless the density has a maximum there.", "The values leave out spin–orbit coupling."], "values": {"mean_charges_e": {"Sc": 1.47, "Ru": -1.6, "Pb": -0.93}, "charges_of_unlike_sites_e": {"Sc1": 1.51, "Sc2": 1.5, "Sc3": 1.42, "Ru1": -1.52, "Ru2": -1.69}, "mean_basin_volumes_Å3": {"Sc": 10.6, "Ru": 23.7, "Pb": 30.8}}, "structure": {"cell": {"a": 3.254, "c": 16.859}, "sites": [["Sc", "1a", 0, 0, 0], ["Sc", "2g", 0, 0, 0.1849], ["Sc", "2g", 0, 0, 0.3672], ["Ru", "2h", 0.5, 0.5, 0.0942], ["Ru", "2h", 0.5, 0.5, 0.284], ["Pb", "1d", 0.5, 0.5, 0.5]], "relaxed_in": "r²SCAN", "starting_structure": "a calculated one from the Open Quantum Materials Database"}, "ground_state": {"method": "r²SCAN", "program": "our DFT code", "energy_above_hull_meV_per_atom": 0, "magnetic_order": "none"}, "run_times": {"this_property": ["Our DFT code, r²SCAN single point with Bader charges (10 atoms, 484 k-points): 37 s on 4 vCPUs (Intel Xeon)."]}}